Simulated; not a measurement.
{"formula": "LaTe", "space_group": "Fm-3m", "property": "electron–phonon coupling and superconductivity", "method": {"name": "Harmonic phonons and their coupling to the electrons by linear response in PBEsol, with spin–orbit coupling, and then the isotropic Eliashberg equations, with an assumed μ* of 0.13, the conventional value (arXiv:cond-mat/9604124), which we take at the phonons' root mean square energy", "program": "dft", "known_error": "In our tests on 11 heavy superconductors it gave 0.4 to 3.4 times the measured transition temperatures, and typically 0.8 times."}, "notes": ["The mesh of phonons stands for a supercell 14 Å wide. The electrons' smearing of 0.4 eV, with which the phonons were calculated, can hide a weak charge-density wave. For the sums over the Fermi surface, the phonons and their coupling were interpolated onto a much denser mesh.", "A transition temperature of zero means that none was found down to 0.1 K.", "Our own script gets the gap at 0 K, which is Δ and not 2Δ, from the isotropic transition by Mitrović's fit, the coherence length from that gap, and the penetration depth from λ and the plasma energy, as means over directions for a crystal without defects.", "It's in PBEsol since the DFT code's linear response in r²SCAN doesn't take spin–orbit coupling."], "caution": "Some of these results are doubtful; see the notes after them.", "structure": {"cell": {"a": 6.462}, "sites": [["La", "4a", 0, 0, 0], ["Te", "4b", 0.5, 0.5, 0.5]], "relaxed_in": "r²SCAN+rVV10", "starting_structure": "a measured one from the Crystallography Open Database"}, "values": {"electron_phonon_coupling_lambda": 0.4, "lambda_by_the_element_that_moves": {"La": 0.24, "Te": 0.15}, "three_lowest_branches_share_of_lambda_percent": 79, "most_strongly_coupled_share_of_the_zone_that_gives_half_of_lambda_percent": 41, "superconducting_temperature_K": 0.16, "superconducting_temperature_at_other_mu_star_K": {"0.10": 0.38, "0.16": 0}, "superconducting_temperature_anisotropic_K": 0.19, "superconducting_temperature_by_mcmillans_formula_K": 0.19, "superconducting_temperature_by_allen_and_dynes_formula_K": 0.19, "superconducting_gap_meV": 0.024, "london_penetration_depth_nm": 47, "coherence_length_nm": 4000, "sommerfeld_coefficient_with_phonon_enhancement_mJ_per_K2_per_mol_of_formula_units": 4.8, "states_of_both_spins_at_fermi_level_per_eV_per_atom": 0.73, "plasma_energy_eV": 5.0, "root_mean_square_fermi_speed_1e6_m_per_s": 0.65, "coupling_weighted_logarithmic_mean_phonon_energy_meV": 9.1, "coupling_weighted_root_mean_square_phonon_energy_meV": 11, "lambda_times_mean_square_phonon_energy_meV2": 48, "phonon_energy_below_which_half_of_lambda_lies_meV": 9.6, "highest_phonon_energy_meV": 19}, "measured": ["Measured: Sommerfeld coefficient 2.62 mJ/(K²·mol of atoms) (NaCl type, separated from specific heat at medium temperatures).", "Measured: superconducting temperature 1.48 K (NaCl type)."], "ground_state": {"method": "r²SCAN+rVV10", "program": "dft", "energy_above_hull_meV_per_atom": 0, "magnetic_order": "none"}, "notes_on_the_results": {"notes": ["The values aren't for the structure given, but for the one to which it relaxes again in PBEsol without dispersion forces or spin–orbit coupling, where its volume is 3.3% smaller.", "The density of states is averaged over much less than 0.1 eV, and a mean over that range differs from it.", "The anisotropic transition temperature is from equations that let the gap vary over the Fermi surface, and follow the density of states away from the Fermi level. At a quarter of that temperature, the middle 90% of the states at the Fermi level have gaps of 0.022 to 0.037 meV, a spread of 55% of their mean. With a transition under 1 K, that spread is unsure, and isn't among the values.", "With an eighth of the points on the mesh for the Fermi surface, λ comes out within 1%, and the transition within 0.1 K. The full mesh's density of states is within 3% of the converged one. The phonons' own mesh wasn't refined. The phonons were calculated directly at none of the wavevectors that would double the primitive cell, so an instability there could be missed."]}, "run_times": {"this_property": ["PBEsol single point (2 atoms, 5×5×5 k-mesh): 5 s on 4 vCPUs (AMD EPYC).", "PBEsol relaxation, 2 runs (2 atoms): 7 s (15×15×15 k-mesh, 3 steps) and 9 s (11×11×11 k-mesh, 4 steps) on 4 vCPUs (AMD EPYC).", "PBEsol+SOC DFPT electron–phonon coupling with its ground state, Boltzmann resistivity and Eliashberg equations (2 atoms, 9×9×9 k-mesh, 3×3×3 q-mesh, 26×26×26 fine k- and q-mesh): 21 min on 16 vCPUs (AMD EPYC).", "Together these used 5.6 vCPU-hours."]}}